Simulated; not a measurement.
{"formula": "AuInS2", "space_group": "P6_3/mmc", "property": "Bader charges", "method": {"name": "r²SCAN, with Bader's analysis of the density", "program": "our DFT code", "known_error": "In our tests on over 100 crystals, our DFT code's and VASP's mean charges of an element differed by 0.01 e in the median, and by about 0.3 e at most, in perchlorates, where our DFT code's match a calculation with all the electrons."}, "notes": ["A Bader charge is not an oxidation state: in a salt it's usually smaller, and in an alloy it also counts how the atoms share the space.", "Our own script averages the atoms' charges, and gives any maximum of the density on a bond between two like atoms of a non-metal or metalloid to those atoms.", "The values leave out spin–orbit coupling.", "The remaining notes are on the crystal's structure and ground state.", "The gap in r²SCAN is typically 20 to 30% too narrow, by our tests."], "structure": {"cell": {"a": 3.882, "c": 14.609}, "sites": [["Au", "2c", "1/3", "2/3", 0.25], ["In", "2a", 0, 0, 0], ["S", "4f", "1/3", "2/3", 0.0937]], "relaxed_in": "r²SCAN", "starting_structure": "a calculated one, made by putting other elements into a structure from the Materials Project or the Crystallography Open Database and relaxing it with the learned potential PET-OMat"}, "values": {"mean_charges_e": {"Au": 0.18, "In": 1.45, "S": -0.81}, "mean_basin_volumes_Å3": {"Au": 30.5, "In": 15.2, "S": 24.8}}, "ground_state": {"method": "r²SCAN", "program": "our DFT code", "energy_above_hull_meV_per_atom": 0, "magnetic_order": "none"}, "run_times": {"this_property": ["Our DFT code, r²SCAN single point with Bader charges (8 atoms, 300 k-points): 10 s on 4 vCPUs (AMD EPYC)."]}}